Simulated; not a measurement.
{"formula": "Ni9IrZn2", "space_group": "P4/mmm", "property": "Mössbauer parameters", "of": {"nucleus": "193Ir"}, "method": {"name": "r²SCAN", "program": "dft", "known_error": "These runs use the DFT code's usual PAW data, as the ground state did."}, "notes": ["The hyperfine field rests on the calculated magnetic order, leaves out its orbital and dipolar parts, which can be as large, and isn't given as a value. It has hardly been tested at this nucleus, and may be several times off.", "Spin–orbit coupling is left out, which can move the gradients at and beside Ir. In our tests it moved some heavy elements' by next to nothing, and Bi's in Bi₂Se₃ by over half.", "The gradients are those of the magnetic state, whose order, uneven filling of the orbitals or slight distortion can give a site a gradient or an asymmetry that the structure's symmetry forbids.", "The remaining notes are on the crystal's structure and ground state.", "The magnetic orders were compared without spin–orbit coupling, which is strong on Ir, and can change which is lowest.", "r²SCAN can give a metal moments that are too large, or that the real one lacks, and can choose the wrong order."], "caution": "The crystal's structure or ground state is in some doubt; see the notes after the results.", "structure": {"cell": {"a": 3.567, "c": 10.571}, "sites": [["Ni", "1a", 0, 0, 0], ["Ni", "2e", 0, 0.5, 0.5], ["Ni", "2g", 0, 0, 0.3347], ["Ni", "4i", 0, 0.5, 0.1691], ["Ir", "1c", 0.5, 0.5, 0], ["Zn", "2h", 0.5, 0.5, 0.3371]], "relaxed_in": "r²SCAN", "starting_structure": "a calculated one from the Alexandria database"}, "values": {"sites": {"Ir": {"isomer_shift_mm_per_s": 0.88, "quadrupole_splitting_mm_per_s": -0.39, "Vzz_1e21_V_per_m2": -2.54, "asymmetry": 0, "Vzz_axis": "along c", "contact_hyperfine_field_T": null}}}, "ground_state": {"method": "r²SCAN", "program": "dft", "energy_above_hull_meV_per_atom": 12, "magnetic_order": "ferromagnetic", "kind_of_order_is_decided_in_this_method": false}, "notes_on_the_results": {"notes": ["The parameters are for atoms at rest. Velocities are for the γ ray of 73 keV. The splitting has the sign of eQVzz, for the ground level's tabulated quadrupole moment Q of +751 mb (Stone, IAEA, INDC(NDS)-0833, 2021).", "At Ir, a coarser mesh of k-points changes the quadrupole splitting by 0.04 mm/s.", "At Ir the calculation gives a contact hyperfine field of −46.0 T, counted as positive along the crystal's net spin moment.", "By Löwdin's projections in the DFT code, Ir's d orbitals hold 8.10 electrons, and dxy + dx²−y² − (dxz + dyz)/2 − dz² is −0.01, with z along the axis of Vzz. These counts move charge from anions to cations, so they compare only between sites with like neighbours, and to about 0.03 electron. A positive imbalance makes Vzz more positive, but uneven p orbitals, which aren't counted, often outweigh it.", "The isomer shift is against Ir metal, from the density at the nucleus by a straight line that is fitted to the measured shifts of 7 sites. So few sites make the known error itself unsure, and five of them are complex ions, which we calculated in salts of our own choice.", "The remaining notes are on the crystal's structure and ground state.", "The magnetic order is undecided, since the lowest states are too close to rank with confidence."]}, "run_times": {"this_property": ["r²SCAN single point with electric field gradients (12 atoms, 1,296 k-points, spin-polarised): 6.5 min on 4 vCPUs (Intel Xeon).", "r²SCAN single point with electric field gradients on a coarser k-mesh as a check (12 atoms, 726 k-points, spin-polarised): 3.4 min on 4 vCPUs (Intel Xeon).", "r²SCAN single point (12 atoms, 784 k-points, spin-polarised): 47 s on 16 vCPUs (AMD EPYC).", "Together these used 52 vCPU-minutes."]}}